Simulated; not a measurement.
{"formula": "AgCrF4", "space_group": "P2_1/c", "property": "electronic permittivity and Born charges", "method": {"name": "HSE06 perturbation theory, with the ions held, on the structure from r²SCAN+U (U = 1 eV on Cr), in its magnetic order", "program": "dft", "known_error": "In our tests of HSE06 on 15 magnetic insulators, beside four in which it gave no value or didn't finish, the electronic permittivity was typically 6% from the measured one, and no crystal's mean error was much over 10%, except in two compounds of Eu, whose values were 20 and 51% too high."}, "notes": ["The indices and the reflectance, at normal incidence, hold well below the gap and above the vibrations, and the polarisability is by Clausius and Mossotti's relation. A single permittivity is a mean over directions, and the single index and the reflectance follow from the mean electronic permittivity. The principal indices are listed lowest first, and the birefringence is their spread.", "Tensors have x along a and y in the plane of a and b, and a Born tensor is that of the atom at its site's listed position, with a row for each direction of the field. An element's sites are numbered in the structure's order.", "The structure's stability wasn't tested in HSE06.", "The remaining notes are on the crystal's structure and ground state.", "In our tests on five chlorides and bromides, the gap in r²SCAN with a U was up to 1.5 eV too narrow. We have tested no fluoride, whose gap may be several eV too narrow.", "r²SCAN+U can choose the wrong magnetic order, or give one to a crystal that really has none."], "caution": "The crystal's structure or ground state is in some doubt; see the notes after the results.", "values": {"electronic_permittivity": 2.7, "refractive_index": 1.64, "principal_refractive_indices": [1.616, 1.634, 1.676], "birefringence": 0.059, "reflectance_below_the_gap": 0.059, "electronic_polarisability_Å3_per_formula_unit": 6.66, "electronic_permittivity_tensor": [[2.76, 0, 0.09], [0, 2.67, 0], [0.09, 0, 2.66]], "born_charges_e": [{"site": "Ag", "mean": 1.38, "tensor": [[1.39, 0.36, 0.13], [0.29, 1.36, 0.01], [0.09, 0.02, 1.38]]}, {"site": "Cr", "mean": 3.38, "tensor": [[3.39, -0.14, 0.15], [0.04, 3.34, -0.3], [0.23, 0.09, 3.4]]}, {"site": "F1", "mean": -1.2, "tensor": [[-1.65, 0.38, -0.3], [0.46, -0.99, 0.03], [-0.31, -0.04, -0.96]]}, {"site": "F2", "mean": -1.18, "tensor": [[-0.74, -0.07, 0.16], [-0.05, -1.36, 0.72], [0.16, 0.74, -1.43]]}]}, "structure": {"cell": {"a": 5.975, "b": 4.957, "c": 5.253, "beta": 97.3}, "sites": [["Ag", "2a", 0, 0, 0], ["Cr", "2d", 0.5, 0, 0.5], ["F", "4e", 0.2014, 0.1201, 0.4154], ["F", "4e", 0.4104, 0.8167, 0.7958]], "relaxed_in": "r²SCAN+U (U = 1 eV on Cr)", "starting_structure": "a calculated one, made by putting other elements into a structure from the Materials Project or the Crystallography Open Database and relaxing it with the learned potential PET-OMat"}, "ground_state": {"method": "r²SCAN+U", "program": "dft", "energy_above_hull_meV_per_atom": 13, "magnetic_order": "ferromagnetic", "kind_of_order_is_decided_in_this_method": false}, "notes_on_the_results": {"notes": ["The remaining notes are on the crystal's structure and ground state.", "The crystal's relaxation moved far from the starting structure.", "The magnetic order is undecided, since the lowest states are too close to rank with confidence.", "The gap depends on the order: in r²SCAN+U and on the same k-points, another state, with opposed spins and no net moment, has a gap that is 0.44 eV wider."]}, "run_times": {"this_property": ["HSE06 single point (12 atoms, 36 k-points, spin-polarised): 17 s on 16 vCPUs (AMD EPYC).", "HSE06 DFPT permittivity and Born charges with their ground state (12 atoms, 36 k-points, further k-points of its own for the field's response, spin-polarised): 4.1 min on 16 vCPUs (AMD EPYC).", "Together these used 70 vCPU-minutes."]}}